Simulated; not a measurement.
{"formula": "Li10PbSi2O10", "space_group": "C2/m", "property": "effective masses", "method": {"name": "r²SCAN without spin–orbit coupling or phonons, as the bare bands' conductivity masses, averaged over each edge's carriers at 300 K", "program": "The DFT code and BoltzTraP2 26.3.1", "known_error": "We have no test on bands as narrow as its holes', whose masses depend strongly on the functional, and whose real carriers often hop as small polarons, while in our tests the electrons' masses of 12 semiconductors were 8% off HSE06's."}, "notes": ["A carrier's mass is the harmonic mean over directions.", "The distance to the next band is the least at one k-point, among the states within 0.1 eV of the edge.", "Spin–orbit coupling on its heavy atoms can change the masses markedly.", "Values are capped at 50 mₑ. A heavier mass is only rough, and the interpolation's noise can make it far too light.", "Coordinates of k are in the reciprocal axes of the conventional cell.", "The remaining notes are on the crystal's structure and ground state.", "The gap in r²SCAN is typically 20 to 30% too narrow, by our tests.", "With spin–orbit coupling a gap in r²SCAN is usually too narrow, so it needn't be nearer the real one than the gap without."], "values": {"electron_mass_mₑ": 1.4, "electron_masses_by_direction_mₑ": {"along b": 0.93, "along c": 0.94, "normal to the bc plane": "over 50"}, "electron_density_of_states_mass_mₑ": 1.9, "effective_density_of_conduction_states_at_300_K_per_cm3": 6.7e+19, "conduction_bottom_at": "zone-boundary point k = (0.5, 0.5, 0)", "distance_to_the_next_conduction_band_eV": 0.8, "hole_mass_mₑ": 5.7, "hole_masses_by_direction_mₑ": {"along b": 2.7, "along c": 6.7, "normal to the bc plane": "over 50"}, "hole_density_of_states_mass_mₑ": 6.7, "effective_density_of_valence_states_at_300_K_per_cm3": 4.3e+20, "valence_top_at": "zone-boundary point k = (0.5, 0.5, 0)", "distance_to_the_next_valence_band_eV": 0.42}, "structure": {"cell": {"a": 29.727, "b": 6.039, "c": 5.116, "beta": 99.46}, "sites": [["Li", "4i", 0.0078, 0, 0.7602], ["Li", "4i", 0.1761, 0, 0.4298], ["Li", "4i", 0.2298, 0, 0.1358], ["Li", "4i", 0.368, 0, 0.5137], ["Li", "8j", 0.0641, 0.214, 0.2298], ["Li", "8j", 0.1318, 0.2801, 0.0376], ["Li", "8j", 0.1949, 0.2586, 0.793], ["Pb", "4i", 0.461, 0, 0.2118], ["Si", "4i", 0.1005, 0, 0.6956], ["Si", "4i", 0.2807, 0, 0.6882], ["O", "4g", 0, 0.2501, 0], ["O", "4i", 0.0506, 0, 0.5031], ["O", "4i", 0.0946, 0, 0.01], ["O", "4i", 0.2277, 0, 0.739], ["O", "4i", 0.2856, 0, 0.3762], ["O", "4i", 0.4082, 0, 0.8566], ["O", "8j", 0.1298, 0.2186, 0.6437], ["O", "8j", 0.1937, 0.2741, 0.1756]], "relaxed_in": "r²SCAN", "starting_structure": "a calculated one from the Materials Project"}, "ground_state": {"method": "r²SCAN", "program": "dft", "energy_above_hull_meV_per_atom": 2, "magnetic_order": "none"}, "notes_on_the_results": {"notes": ["Electrons, whose edge lies at the zone-boundary point k = (0.5, 0.5, 0): 0.93 mₑ along b, 0.94 along c and 6000 normal to the bc plane, with a harmonic mean of 1.40. Their density-of-states mass, with all bands and valleys, is 1.93 mₑ. At the edge's own wavevector, the next band lies 0.92 eV higher. Among the states within 0.1 eV of the edge, that vertical distance falls to about 0.80 eV.", "Holes, whose edge lies at the zone-boundary point k = (0.5, 0.5, 0): 2.68 mₑ along b, 6.70 along c and 860 normal to the bc plane, with a harmonic mean of 5.73. Their density-of-states mass, with all bands and valleys, is 6.67 mₑ. At the edge's own wavevector, the next band lies 0.74 eV lower. Among the states within 0.1 eV of the edge, that vertical distance falls to about 0.42 eV."]}, "run_times": {"this_property": ["r²SCAN single point with band energies, 6 runs (46 atoms, 25 k-points): from 8 s (bands at 2 k-points) to 60 s (bands at 320 k-points) on 16 vCPUs (AMD EPYC), summing to 3.4 min.", "BoltzTraP2, band interpolation and Boltzmann transport (46 atoms, 3 bands, 347 irreducible k-points): 3 s on 4 vCPUs (Intel Xeon).", "Together these used 55 vCPU-minutes."]}}